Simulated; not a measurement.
{"formula": "Y2NiPd", "space_group": "P2_1/m", "property": "relaxed structure and formation energy", "method": {"name": "r²SCAN", "program": "dft", "known_error": "On alloys and other crystals with few anions or none in our tests, it missed measured formation enthalpies by 0.05 eV per atom and volumes by 1.5% on average. Its competing phases and elements may have used any of our builds. Put on one zero, their energies agreed within 0.13 meV per atom in nine of ten, but about one magnetic run in fifty ended in another state."}, "notes": ["A learned potential took the relaxation's first steps, and DFT finished it. No distortion of lower symmetry was looked for, except any that an order of spins or orbitals brings, so the crystal may be unstable against one.", "The hull is built from a list of measured and predicted phases of these elements, in the same method. Most of those were relaxed by a learned potential and then loosely by DFT, which in a few left the potential's cell as it was.", "In our tests the cohesive energies of 22 transition metals missed by 0.4 eV per atom on average, and a compound carries its elements' errors in proportion.", "The states at the Fermi level are averaged over about 0.1 eV.", "A label such as Y1 counts that element's sites, in the structure's order.", "The formation energy is relative to hcp Y (ferromagnetic in r²SCAN, unlike the real metal; the moments lower that metal by about 40 meV per Y atom), ferromagnetic fcc Ni and fcc Pd (ferromagnetic in r²SCAN, unlike the real metal; the moments lower that metal by about 10 meV per Pd atom)."], "values": {"formation_energy_eV_per_atom": -0.627, "energy_above_hull_meV_per_atom": 21, "cohesive_energy_eV_per_atom": 4.88, "band_gap_eV": 0.0, "states_at_fermi_level_per_eV_per_atom": 0.71, "unenhanced_sommerfeld_coefficient_mJ_per_K2_per_mol_of_atoms": 1.67, "density_g_per_cm3": 6.71, "volume_Å3_per_atom": 21.21, "magnetic_order": "none", "dimensions_of_bonding": 3, "is_polar": false, "nearest_neighbours_Å": {"Ni–Pd": 2.72, "Y–Ni": 2.92, "Y–Pd": 2.92}, "neighbours": {"Y1": "4 Ni (3 at 2.92 and 1 at 2.96 Å), 3 Pd (1 at 2.93 and 2 at 2.96 Å) and 7 Y at 3.63 to 3.69 Å", "Y2": "4 Pd (1 at 2.92, 1 at 2.93 and 2 at 2.97 Å), 3 Ni at 2.93 Å and 8 Y at 3.57 to 3.83 Å", "Ni": "2 Pd at 2.72 Å and 7 Y (3 at 2.92, 3 at 2.93 and 1 at 2.96 Å)", "Pd": "2 Ni at 2.72 Å and 7 Y at 2.92 to 2.97 Å"}, "lowest_mixture_of_other_formulas": [{"formula": "YNi", "space_group": "Pnma", "share_of_atoms": 0.5, "formation_energy_eV_per_atom": -0.374, "structure_is_from": "the Materials Project"}, {"formula": "YPd", "space_group": "Cmcm", "share_of_atoms": 0.5, "formation_energy_eV_per_atom": -0.921, "structure_is_from": "the Materials Project"}], "energy_above_that_mixture_meV_per_atom": 21}, "structure": {"cell": {"a": 5.515, "b": 4.358, "c": 7.521, "beta": 110.16}, "sites": [["Y", "2e", 0.2181, 0.25, 0.434], ["Y", "2e", 0.2266, 0.25, 0.927], ["Ni", "2e", 0.6543, 0.25, 0.2898], ["Pd", "2e", 0.6602, 0.25, 0.7885]], "relaxed_in": "r²SCAN", "before_relaxation": {"source": "a calculated one from the Alexandria database", "space_group": "P2_1/m", "cell": {"a": 5.565, "b": 4.347, "c": 7.614, "beta": 110.24}, "sites": [["Y", "2e", 0.2169, 0.25, 0.4336], ["Y", "2e", 0.2251, 0.25, 0.9269], ["Ni", "2e", 0.6559, 0.25, 0.2901], ["Pd", "2e", 0.6594, 0.25, 0.7882]]}}, "notes_on_the_results": {"notes": ["Another structure of this formula, one from OQMD in space group P2_1/m too but with its atoms arranged differently, lies 9 meV per atom below the crystal. That structure has a formation energy of −0.636 eV per atom and 21.2 Å³ per atom, and is listed with 8 atoms in its primitive cell. On its own mesh of k-points, that structure's gap is zero in r²SCAN.", "No lower state came from starting with parallel or opposed spins."]}, "run_times": {"relaxation_and_ground_state": ["The learned potential PET-OMat, first guess at the structure, which DFT may not use (8 atoms): 7 s on 4 vCPUs (AMD EPYC).", "r²SCAN single point, 9 runs (8 atoms): from 10 s (210 k-points, light settings) to 51 s (210 k-points, spin-polarised, light settings) on 4 vCPUs (Intel Xeon), summing to 4.4 min.", "r²SCAN single point, 3 runs: from 17 s (8 atoms, 560 k-points) to 25 s (16 atoms, 96 k-points, spin-polarised, light settings) on 16 vCPUs (Intel Xeon), summing to 64 s.", "r²SCAN relaxation, 2 runs (8 atoms): 34 s (560 k-points, 5 steps) and 35 s (240 k-points, 6 steps) on 16 vCPUs (Intel Xeon).", "r²SCAN single point with band energies (8 atoms, 270 k-points, bands at 378 k-points): 31 s on 16 vCPUs (Intel Xeon).", "Together these used 62 vCPU-minutes."]}}